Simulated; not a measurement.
{"formula": "Nb4InGeC2", "space_group": "P-6m2", "property": "Bader charges", "method": {"name": "r²SCAN, with Bader's analysis of the density", "program": "our DFT code", "known_error": "In our tests on over 100 crystals, our DFT code's and VASP's mean charges of an element differed by 0.01 e in the median, and by about 0.3 e at most, in perchlorates, where our DFT code's match a calculation with all the electrons."}, "notes": ["Sites are numbered by element in the order of the structure's list, and are given only where an element's atoms differ by 0.05 e or more.", "A Bader charge is not an oxidation state: in a salt it's usually smaller, and in an alloy it also counts how the atoms share the space.", "Our own script averages the atoms' charges, and gives any maximum of the density on a bond between two like atoms of a non-metal or metalloid to those atoms.", "Electrons between the atoms, as in an electride, count as an atom's unless the density has a maximum there."], "values": {"mean_charges_e": {"Nb": 1.3, "In": -0.55, "Ge": -0.91, "C": -1.88}, "charges_of_unlike_sites_e": {"Nb1": 1.38, "Nb2": 1.23}, "mean_basin_volumes_Å3": {"Nb": 13.7, "In": 23.4, "Ge": 19.5, "C": 11.5}}, "structure": {"cell": {"a": 3.221, "c": 13.45}, "sites": [["Nb", "2g", 0, 0, 0.3532], ["Nb", "2h", "1/3", "2/3", 0.1782], ["In", "1a", 0, 0, 0], ["Ge", "1d", "1/3", "2/3", 0.5], ["C", "2i", "2/3", "1/3", 0.2643]], "relaxed_in": "r²SCAN", "starting_structure": "a calculated one from the Open Quantum Materials Database"}, "ground_state": {"method": "r²SCAN", "program": "our DFT code", "energy_above_hull_meV_per_atom": 33, "magnetic_order": "none"}, "run_times": {"this_property": ["Our DFT code, r²SCAN single point with Bader charges (8 atoms, 900 k-points): 29 s on 4 vCPUs (AMD EPYC)."]}}